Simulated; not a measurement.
{"formula": "K2Hg3Sn2S8", "space_group": "Aea2", "property": "an insulator's gap by GW with its levels iterated, and r²SCAN's screening held", "method": {"name": "evGW₀, starting from the crystal as relaxed in r²SCAN+rVV10", "program": "VASP 6.6.1; our DFT code", "as_run": ["evGW₀, by VASP on top of our DFT code's G₀W₀, on the structure that r²SCAN+rVV10 relaxed in our DFT code, without spin–orbit coupling or phonons. The levels in G are iterated, while the orbitals and the screening stay r²SCAN's."], "by_quantity": ["band gap, least direct gap: evGW₀"], "in_general": "The quasiparticle levels are put back into the Green's function until they reproduce themselves, while the orbitals and the screening stay r²SCAN's. That suits s and p semiconductors, and fails where r²SCAN's bands are poor. Spin–orbit coupling and phonons are left out. On nine simple solids it missed measured gaps, with phonons' effect removed, by 0.1 eV on average and 0.4 at worst. Our DFT code calculates the first step and VASP the further cycles. Our own scripts extrapolate the first step in plane waves and k-points, add the cycles' change, and interpolate onto denser bands."}, "notes": ["evGW₀, by VASP on top of our DFT code's G₀W₀, on the structure that r²SCAN+rVV10 relaxed in our DFT code, without spin–orbit coupling or phonons. The levels in G are iterated, while the orbitals and the screening stay r²SCAN's.", "Convergence: the first step is our DFT code's, extrapolated in its k-mesh and basis, with a remainder that is fitted to higher cutoffs in small cells. What the cycles add to it is VASP's, on 3 k-points with the screening cut off at 100 eV. The numerical error is about ±0.13 eV, its largest part from interpolating between the mesh's k-points."], "structure": {"cell": {"a": 19.596, "b": 9.959, "c": 8.32}, "sites": [["K", "8b", 0.1203, 0.213, 0], ["Hg", "4a", 0, 0, 0.3497], ["Hg", "8b", 0.2448, 0.4648, 0.1837], ["Sn", "8b", 0.1315, 0.2188, 0.5017], ["S", "8b", 0.0275, 0.2308, 0.3432], ["S", "8b", 0.124, 0.0163, 0.6608], ["S", "8b", 0.1331, 0.4212, 0.6614], ["S", "8b", 0.2308, 0.2158, 0.343]], "relaxed_in": "r²SCAN+rVV10", "starting_structure": "a measured one from the Crystallography Open Database"}, "values": {"band_gap_by_evGW₀_in_eV": 2.67, "least_direct_gap_by_evGW₀_in_eV": 3.41}, "notes_on_the_results": {"notes": ["Band gap by evGW₀: 2.67 eV, indirect, from the zone-boundary point k = (0, 1, 0) to Γ. The least direct gap is 3.41 eV, at Γ. Here k is in the reciprocal axes of the conventional cell.", "Between the two edge states r²SCAN gives a gap of 1.59 eV, one step of GW from it gives 2.51 and evGW₀ gives 2.67.", "One step keeps only the share Z of the correction, 0.76 at the top and 0.80 at the bottom, and iterating the levels restores part of the rest.", "Spin–orbit coupling changes r²SCAN's gap by under 0.02 eV, which isn't included."], "on_the_method": {"caveats": ["The numerical error is about ±0.13 eV, its largest part from interpolating between the mesh's k-points."], "uncertainty_of_the_calculation": {"band gap": "0.13 eV"}}}, "run_times": {"this_calculation": ["Our DFT code, G₀W₀@r²SCAN quasiparticle energies with their ground state, 3 runs (30 atoms): from 38 s (2 k-points, 2,154 bands, 105 eV screening cutoff) to 97 s (4 k-points, 1,998 bands, 100 eV screening cutoff) on 16 vCPUs, summing to 3.1 min.", "Our DFT code, G₀W₀@r²SCAN quasiparticle energies with their ground state, 3 runs (30 atoms): from 2.2 min (2 k-points, 4,077 bands, 165 eV screening cutoff) to 15 min (2 k-points, 7,899 bands, 260 eV screening cutoff) on 60 vCPUs, summing to 20 min.", "Our DFT code, r²SCAN+rVV10 single point with band energies (30 atoms, 16 k-points, bands at 3 k-points): 60 s on 16 vCPUs (Intel Xeon).", "Our DFT code, r²SCAN single point (30 atoms, 16 k-points): 30 s on 4 vCPUs (AMD EPYC).", "Our DFT code, r²SCAN single point (30 atoms, 50 k-points): 20 s on 16 vCPUs (AMD EPYC).", "Our DFT code, r²SCAN single point with band energies, 2 runs (30 atoms, 16 k-points): 35 s (bands at 8 k-points) and 71 s (bands at 35 k-points) on 16 vCPUs.", "Our DFT code, r²SCAN+SOC single point with band energies (30 atoms, 16 k-points, with a search for the band edges over many further k-points): 1.8 min on 16 vCPUs (Intel Xeon)."]}}